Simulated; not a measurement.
{"formula": "C8H7Br3N2O3", "space_group": "P-1", "property": "spin–orbit splittings at the band edges", "method": {"name": "r²SCAN with spin–orbit coupling", "program": "dft", "known_error": "In our tests on 11 semiconductors with no atom heavier than tellurium, r²SCAN's split-off energies were typically 5% under the measured ones (in Carrier and Wei, arXiv:cond-mat/0403409), while its gaps are usually too narrow, and its spin splittings have had only one test against measurement (Sakano et al., arXiv:1205.3005)."}, "notes": ["The bands, and so the gap, were made self-consistent with spin–orbit coupling, with no atom moved.", "The crystal has an inversion, which with time reversal keeps every level twofold, so no band's spins are split.", "Coordinates of k are in the reciprocal axes of the conventional cell.", "The remaining notes are on the crystal's structure and ground state.", "In a crystal of molecules, the gap in r²SCAN+rVV10 was typically 35 to 45% narrower than by G₀W₀ in our tests."], "caution": "The crystal's structure or ground state is in some doubt; see the notes after the results.", "values": {"r²SCAN_gap_without_the_coupling_eV": 3.34, "r²SCAN_gap_with_the_coupling_eV": 3.34, "valence_top_at": "zone-boundary point k = (0, 0, 0.5)", "conduction_bottom_at": "near k = (−0.04, 0.25, 0.42)", "valence_spin_splitting_meV": 0, "valence_spin_splitting_coefficient_α_eV_Å": 0, "conduction_spin_splitting_meV": 0, "conduction_spin_splitting_coefficient_α_eV_Å": 0}, "structure": {"cell": {"a": 6.643, "b": 7.725, "c": 11.691, "alpha": 89.77, "beta": 88.91, "gamma": 99.95}, "sites": [["C", "2i", 0.1335, 0.493, 0.1823], ["C", "2i", -0.0446, 0.16, 0.6302], ["C", "2i", -0.115, 0.6444, 0.9118], ["C", "2i", 0.0652, 0.7796, 0.4819], ["C", "2i", 0.1197, 0.324, 0.485], ["C", "2i", 0.1986, 0.4173, 0.38], ["C", "2i", 0.1522, 0.2297, 0.6624], ["C", "2i", 0.1025, 0.7386, 0.9245], ["H", "2i", -0.1699, 0.5826, 0.9938], ["H", "2i", 0.2123, 0.2579, 0.1054], ["H", "2i", -0.0396, 0.4083, 0.8377], ["H", "2i", 0.0774, 0.6465, 0.6985], ["H", "2i", 0.2914, 0.559, 0.1889], ["H", "2i", 0.0083, 0.8651, 0.0507], ["H", "2i", 0.3958, 0.3974, 0.5772], ["O", "2i", 0.1327, 0.8638, 0.0054], ["O", "2i", 0.3791, 0.4921, 0.3729], ["O", "2i", 0.246, 0.7089, 0.8676], ["N", "2i", -0.0693, 0.5844, 0.7073], ["N", "2i", 0.249, 0.327, 0.5754], ["Br", "2i", 0.2422, 0.9842, 0.2817], ["Br", "2i", 0.3034, 0.8314, 0.5659], ["Br", "2i", 0.2809, 0.1955, 0.7986]], "relaxed_in": "r²SCAN+rVV10", "starting_structure": "a measured one from the Crystallography Open Database"}, "ground_state": {"method": "r²SCAN+rVV10", "program": "dft", "energy_above_hull_meV_per_atom": 272, "magnetic_order": "none"}, "notes_on_the_results": {"notes": ["Without the coupling, neither edge is a threefold level that lies clear of the other bands, so no split-off energy is given.", "The remaining notes are on the crystal's structure and ground state.", "The crystal's relaxation moved far from the starting structure.", "Started from a learned potential's guess instead, DFT relaxes the crystal into another form, with space group P-1 and 12.29 Å³ per atom, which is 13 meV per atom lower, and which the energy above the hull doesn't count."]}, "run_times": {"this_property": ["r²SCAN single point, 2 runs (46 atoms): 12 s (18 k-points) and 22 s (72 k-points) on 16 vCPUs (Intel Xeon).", "r²SCAN single point with band energies, 2 runs (46 atoms, 18 k-points): 25 s (bands at 30 k-points) and 34 s (bands at 88 k-points) on 16 vCPUs (Intel Xeon).", "r²SCAN+SOC single point with band energies (46 atoms, 18 k-points, with a search for the band edges over many further k-points): 51 s on 16 vCPUs (Intel Xeon).", "Together these used 38 vCPU-minutes."]}}